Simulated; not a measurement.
{"formula": "K2NdSmS4", "space_group": "P2/m", "property": "band gap", "method": {"name": "HSE06, without phonons or spin–orbit coupling", "program": "our DFT code", "known_error": "In our tests on six semiconductors with 4f electrons in the core, HSE06's gap was narrower than the measured one, mostly an edge of absorption, by 0.35 eV on average and by up to 0.6."}, "notes": ["Real 4f levels can lie within the gap, and absorb light below it.", "Coordinates of k are in the reciprocal axes of the conventional cell.", "The remaining notes are on the crystal's structure and ground state.", "Nd and Sm are calculated as trivalent, with their 4f electrons held in the core, so those moments and levels are left out. Their PAW files are pslibrary's, regenerated with an added f projector that was set by agreement with VASP.", "Sm's empty 4f level may really lie below the conduction band, and narrow the gap."], "structure": {"cell": {"a": 7.172, "b": 4.14, "c": 7.666, "beta": 108.17}, "sites": [["K", "1a", 0, 0, 0], ["K", "1e", 0.5, 0.5, 0], ["Nd", "1f", 0, 0.5, 0.5], ["Sm", "1g", 0.5, 0, 0.5], ["S", "2m", 0.2399, 0, 0.7104], ["S", "2n", 0.2667, 0.5, 0.291]], "relaxed_in": "r²SCAN+rVV10", "starting_structure": "a calculated one from the Alexandria database"}, "values": {"band_gap_eV": 3.12, "gap_type": "direct", "valence_top_at": "Γ", "conduction_bottom_at": "Γ", "least_direct_gap_eV": 3.12}, "ground_state": {"method": "r²SCAN+rVV10", "program": "our DFT code", "energy_above_hull_meV_per_atom": 1, "band_gap_eV": 2.53, "magnetic_order_without_4f_moments": "none"}, "notes_on_the_results": {"notes": ["The conduction bands are as low at the zone-boundary point k = (0.5, 0.5, −0.5), to within 0.01 eV."]}, "run_times": {"this_property": ["Our DFT code, HSE06 single point with band energies (8 atoms, 50 k-points, bands at 6 k-points): 56 s on 16 vCPUs (Intel Xeon)."]}}